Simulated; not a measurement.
{"formula": "Ba4PbO5", "space_group": "I4", "property": "spin–orbit splittings at the band edges", "method": {"name": "r²SCAN with spin–orbit coupling", "program": "dft", "known_error": "In our tests on 11 semiconductors with no atom heavier than tellurium, r²SCAN's split-off energies were typically 5% under the measured ones (in Carrier and Wei, arXiv:cond-mat/0403409), while its gaps are usually too narrow, and its spin splittings have had only one test against measurement (Sakano et al., arXiv:1205.3005)."}, "notes": ["The bands, and so the gap, were made self-consistent with spin–orbit coupling, with no atom moved.", "Coordinates of k are in the reciprocal axes of the conventional cell.", "The remaining notes are on the crystal's structure and ground state.", "The gap in r²SCAN is typically 20 to 30% too narrow, by our tests."], "values": {"r²SCAN_gap_without_the_coupling_eV": 2.71, "r²SCAN_gap_with_the_coupling_eV": 2.71, "valence_top_at": "zone-boundary point k = (0.5, 0, 0.5)", "conduction_bottom_at": "zone-boundary point k = (0.5, 0.5, 0)", "valence_spin_splitting_meV": 0, "valence_spin_splitting_coefficient_α_eV_Å": "under 0.05", "conduction_spin_splitting_meV": 0, "conduction_spin_splitting_coefficient_α_eV_Å": 0.1}, "structure": {"cell": {"a": 8.592, "c": 5.591}, "sites": [["Ba", "8c", 0.1034, 0.2981, 0], ["Pb", "2a", 0, 0, 0.4957], ["O", "2a", 0, 0, 0.1111], ["O", "8c", 0.0974, 0.3023, 0.4978]], "relaxed_in": "r²SCAN", "starting_structure": "a calculated one from the Alexandria database"}, "ground_state": {"method": "r²SCAN", "program": "dft", "energy_above_hull_meV_per_atom": 33, "magnetic_order": "none"}, "notes_on_the_results": {"notes": ["Without the coupling, neither edge is a threefold level that lies clear of the other bands, so no split-off energy is given.", "Spins at the valence edge: the band's two branches lie within 1 meV of each other. Near the zone-boundary point k = (0.5, 0, 0.5) they have no splitting that is linear in k, or one with a coefficient under 0.05 eV Å. The fit gives about 0.031, which is too small to be resolved here.", "Spins at the conduction edge: the band's two branches lie within 1 meV of each other. Near the zone-boundary point k = (0.5, 0.5, 0) they part by 2αk, with a linear coefficient α of 0.10 eV Å roughly along [0 1 0] and next to nothing across it. The spins keep mostly to one axis, along [3 −1 0]. Their component along it makes up 95% of their squared length, with each direction of k weighted by its splitting squared. The points that are equivalent to it, or nearly, have other axes, and over them all the share is 48%. Rashba's pattern makes up 50% of the spins' squared length, with the same weights."]}, "run_times": {"this_property": ["r²SCAN+SOC single point with band energies (10 atoms, 45 k-points, with a search for the band edges over many further k-points): 18 s on 16 vCPUs (AMD EPYC)."]}}